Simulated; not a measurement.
{"formula": "Cs2OsF6", "space_group": "P-3m1", "property": "refractive index and optical absorption", "method": {"name": "r²SCAN by independent particles, moved to HSE06's gap, without excitons, local fields, phonons or spin–orbit coupling", "program": "dft", "known_error": "We have no test on magnets, and in our tests on 54 other crystals with direct gaps over 1.2 eV, it missed the refractive index measured below the gap by 3% on average."}, "notes": ["Spin–orbit coupling, which is left out, may change the gap and this spectrum.", "The onsets share the error of HSE06's gap. In our one test on a magnet of a 4d or 5d metal HSE06's gap was about 2 eV wider than the measured one, and in 44 magnetic insulators of 3d metals it missed by 0.7 eV on average.", "The remaining notes are on the crystal's structure and ground state.", "The magnetic orders were compared without spin–orbit coupling, which is strong on Os, and can change which is lowest.", "r²SCAN can choose the wrong magnetic order, or give one to a crystal that really has none."], "caution": "Some of these results are doubtful; see the notes after them.", "structure": {"cell": {"a": 6.263, "c": 4.978}, "sites": [["Cs", "2d", "1/3", "2/3", 0.2943], ["Os", "1a", 0, 0, 0], ["F", "6i", 0.1505, 0.8495, 0.7841]], "relaxed_in": "r²SCAN", "starting_structure": "a calculated one, made by putting other elements into a structure from the Materials Project or the Crystallography Open Database and relaxing it with the learned potential PET-OMat"}, "values": {"refractive_index_at_long_wavelengths": 1.58, "electronic_permittivity": 2.49, "refractive_index_at_589_nm": 1.59, "refractive_index_at_589_nm_by_polarisation": {"across c": 1.6, "along c": 1.58}, "birefringence_at_long_wavelengths": 0.025, "birefringence_at_589_nm": 0.026, "abbe_number": null, "onset_of_direct_absorption_at_1_per_μm_eV": 6.63, "onset_above_band_gap_eV": 4.3, "onset_of_direct_absorption_at_10_per_μm_eV": 6.91, "direct_absorption_at_589_nm_per_μm": 0, "efficiency_of_an_ideal_solar_cell_0.5_μm_thick_by_direct_absorption_percent": 1.7}, "ground_state": {"method": "r²SCAN", "program": "dft", "energy_above_hull_meV_per_atom": 0, "magnetic_order": "antiferromagnetic", "kind_of_order_is_decided_in_this_method": false}, "notes_on_the_results": {"notes": ["Every transition is moved up by 1.57 eV, which makes the least direct gap 2.34 eV, as in HSE06. That is also its band gap, to within 0.02 eV.", "The transition across r²SCAN's least direct gap is forbidden or nearly so: its Kane energy 2|p|²/m is under 0.01 eV. No transition at that point up to 3.0 eV higher has a mean Kane energy of 1 eV.", "Direct absorption that is under 1 per μm, but can still matter in a thick piece, begins at the least direct gap of 2.34 eV.", "Some polarisation reaches 1 per μm at 2.43 eV, but from 3.91 to 6.59 eV none does, and only at 6.79 eV do they all. By axis, it is first reached at 3.79 eV across c and 2.43 eV along c. In between, the strongest absorption falls back to 0.00 per μm, at 2.65 eV.", "Up to 9 eV, the mean ε₂, smoothed by 0.1 eV, has peaks of 1.9 at 7.1 eV, 1.9 at 7.5 eV and 0.50 at 8.2 eV.", "The mean index rises by 0.0012 from 656 to 486 nm, for an Abbe number of 491.2, which doesn't count, since the crystal absorbs at or near those wavelengths.", "Sunlight (AM1.5G) offers 8.5 mA/cm² above the band gap of 2.33 eV, of which a film 500 nm thick on a mirror, with no reflection at its front, absorbs 0.9. With only the radiative loss of a perfect absorber with that gap, a film's efficiency would be 1.7%. That is as uncertain as the absorption near the edge.", "The shift exceeds the gap that it corrects, so the strength of the absorption near the edge is uncertain. Where that absorption is strong, the index is uncertain too, even at long wavelengths. In a magnet one shift for all transitions is crude, and those within an ion's own shell, which colour many such crystals, are missing. Its magnetic order, with its orbitals, has less symmetry than the given structure, and so adds to any difference between polarisations. Domains, or warmth, would average that part out. If p, d or f levels of Os form a band edge, spin–orbit coupling mixes them, which can brighten a weak or forbidden transition, though not one that parity forbids, and can shrink the spread between polarisations.", "A weaker band lies below the main absorption, and the onset at 1 per μm may be either's.", "The remaining notes are on the crystal's structure and ground state.", "The magnetic order is undecided, since the lowest states are too close to rank with confidence.", "In its magnetic order, a distortion strains the crystal by up to 1.7% and shifts atoms by up to 0.10 Å, which is averaged out in the structure that is given.", "Without a U, the gap in r²SCAN of a compound with moments on an open d shell can be several times too narrow.", "By the formula's charges, its Os has four 5d electrons, and in an octahedron spin–orbit coupling usually leaves such an ion with no moment (J = 0). So the real crystal may well have no moments on Os, and no order of them. In our tests K₂OsBr₆ and Ba₂YIrO₆ kept their moments even with the coupling, though both are really non-magnetic (Warzanowski et al., doi:10.1103/PhysRevB.108.125120, 2023; and Hammerath et al., arXiv:1707.06027, 2017)."]}, "run_times": {"this_property": ["HSE06 single point with band energies (36 atoms, 12 k-points, bands at 4 k-points, spin-polarised): 85 s on 32 vCPUs (AMD EPYC).", "r²SCAN single point with independent-particle optics (36 atoms, 96 k-points, 304 bands, k·p interpolation between the k-points, spin-polarised): 4.3 min on 16 vCPUs (AMD EPYC).", "r²SCAN single point with independent-particle optics (36 atoms, 96 k-points, 1 k-point for the optics, 69 empty bands, spin-polarised): 2.4 min on 16 vCPUs (AMD EPYC).", "Together these used 2.5 vCPU-hours."]}}